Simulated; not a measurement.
{"formula": "AgF", "space_group": "Fm-3m", "property": "the band gap in LAK, TASK, mTASK or HLE17, semilocal stand-ins for a hybrid", "method": {"name": "a meta-GGA made for gaps, starting from the crystal as relaxed in r²SCAN", "program": "VASP 6.6.1", "settings": {"functional": "HLE17"}, "run_in": "HLE17", "in_general": "Each meta-GGA is self-consistent on the ground state's structure and magnetic order, without spin–orbit coupling. In our tests against measured gaps, mean errors for s–p semiconductors and wide-gap insulators were: TASK +0.1 and −0.5 eV, mTASK +0.4 and +0.5, LAK −0.2 and −2.4, HLE17 −0.3 and −1.7, and r²SCAN −0.6 and −2.5. All were low for oxides with empty d shells, and TASK averaged −0.7 in oxides and fluorides. VASP gives the levels, and our own scripts find the band edges. Any check in GPAW calls Libxc through a wrapper of our own for LAK and HLE17, and makes some of its PAW files afresh.", "caveats": ["HLE17's authors scaled its exchange and correlation empirically, partly to match semiconductors' measured band gaps, and this crystal may have been among those used."]}, "structure": {"cell": {"a": 4.921}, "sites": [["Ag", "4a", 0, 0, 0], ["F", "4b", 0.5, 0.5, 0.5]], "relaxed_in": "r²SCAN", "starting_structure": "a measured one from the Crystallography Open Database"}, "values": {"band_gap_in_HLE17_in_eV": 1.45, "excess_of_the_least_direct_gap_over_the_band_gap_in_HLE17_in_eV": 1.4}, "notes_on_the_results": {"notes": ["Band gap in HLE17, by VASP, on the structure that r²SCAN gave: 1.45 eV, indirect, from L to Γ. The least direct gap is 2.85 eV, at a point near k = (0.07, 0, 0). Here k is in the reciprocal axes of the conventional cell.", "Band gap in r²SCAN itself, by our DFT code in the ground state: none, or under 0.05 eV, as the valence and conduction bands touch or nearly do. The valence bands' top is at L, and the conduction bands' bottom at Γ."]}, "run_times": {"this_calculation": ["VASP, HLE17 ground state and band-edge search (2 atoms, 9×9×9 k-mesh): 42 s on 16 vCPUs (Intel Xeon)."]}}